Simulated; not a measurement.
{"formula": "BiSnBS4", "space_group": "P2_1", "property": "point defect", "of": {"defect": "S on B's site"}, "method": {"name": "r²SCAN+rVV10 supercell at one k-point, searched from several starting structures in PBEsol, corrected for its size, and set against HSE06's band edges", "program": "VASP 6.6.1, with our DFT code for the band edges and the permittivity, and pydefect 0.10.1 for the correction"}, "notes": ["Charges from +3 to −1 were calculated, in a supercell of 56 atoms whose images lie 11.2 Å apart. There, at one mean-value k-point, away from Γ, VASP relaxed 19 defect structures with PBEsol, and then, with r²SCAN+rVV10, the best at each charge that the defect held. A relaxation stops, often at its first step in the second functional, once it is predicted to gain under 4 meV more in the first or 8 meV in the second, and that gain is counted. One that runs out of steps may have up to 50 meV left. The size correction (after Kumagai and Oba) uses a static permittivity of 11 to 56 by axis.", "Only the nearest neighbours are listed, so longer bonds may be left out.", "The remaining notes are on the crystal's structure and ground state.", "Without spin–orbit coupling, the gap in r²SCAN+rVV10 of a compound of Pb, Bi or Po can be far wider than the real one, as it is in PbTe and Bi₂Te₃.", "With spin–orbit coupling a gap in r²SCAN+rVV10 is usually too narrow, so it needn't be nearer the real one than the gap without."], "caution": "Some of these results are doubtful; see the notes after them.", "structure": {"cell": {"a": 5.979, "b": 6.267, "c": 9.124, "beta": 107.63}, "sites": [["Bi", "2a", 0.1919, 0, 0.355], ["Sn", "2a", 0.2301, 0.0724, 0.9426], ["B", "2a", 0.3468, 0.4963, 0.3032], ["S", "2a", 0.0651, 0.4929, 0.3398], ["S", "2a", 0.0967, 0.4801, 0.9218], ["S", "2a", 0.4931, 0.251, 0.2826], ["S", "2a", 0.5035, 0.7403, 0.2988]], "relaxed_in": "r²SCAN+rVV10", "starting_structure": "a guess, made by putting other elements into another crystal's structure, and relaxing or resizing it with learned potentials"}, "values": {"stable_charges": null, "transition_levels": null, "formation_energy_with_fermi_level_at_valence_band_top_eV": null, "formation_energy_with_fermi_level_in_mid_gap_eV": null}, "ground_state": {"method": "r²SCAN+rVV10", "program": "our DFT code", "energy_above_hull_meV_per_atom": 0, "magnetic_order": "none"}, "notes_on_the_results": {"notes": ["The band edges are HSE06's, by our DFT code, 2.1 eV apart. Aligned by the mean electrostatic potential, HSE06's valence-band top lies 0.22 eV below r²SCAN+rVV10's, and its conduction-band bottom 0.16 eV above r²SCAN+rVV10's, whose gap is 1.67 eV with the supercell's settings. These values leave out spin–orbit coupling, which narrows the ground state's gap by 0.18 eV. Unless it is said below, a deep level stays put while those edges move, so its depth changes by that edge's shift.", "The defect's levels aren't settled, since at a charge of +3 the whole cell rearranged. Started from the same rearrangement, the perfect supercell gains nothing that matters in PBEsol, so the rearrangement is the defect's own, and reaches too far for this cell.", "The study goes on without counting those runs of the defect, so none of the numbers below is settled. That leaves no calculated state at a charge of +3, though one there may be stable. It may lie far lower, so any formation energy below may be far too high, and any charge beyond those that were calculated is a guess. As the Fermi level rises through the gap, the defect's charge goes from +1 to −1. (+1/−1) isn't settled: at a charge of 0, the search for a trapped hole found only one that has at most a quarter of its orbital on any one atom, and whose depth this method can't give. Such a carrier can still be a small polaron that one atom shares with its neighbours. By r²SCAN or r²SCAN+rVV10, with the self-interaction taken out, most that we examined had over two thirds of their orbital on seven atoms. Whatever that state's energy, the charges +1 and −1 cross 0.67 eV above the valence-band top and 1.39 eV below the conduction-band bottom, so the acceptor level is at least that deep. The charge of +1 may not be stable at all, since the state at a charge of 0 may lie lower.", "At a charge of +1, it has 3 S at 2.03 to 2.08 Å, where B had 3 S at 1.81 Å, and lies 0.6 Å off the site. At a charge of −1, it has 2 S at 2.03 Å, where B had 3 S at 1.81 Å (of which 1 S is now 3.24 Å away), and lies 1.3 Å off the site, and one S atom has moved 0.8 Å away from the defect's site.", "Formation energy, not settled: 2.24 eV with the Fermi level in mid-gap (1.93 eV at the valence-band top and 1.22 eV at the conduction-band bottom), under the conditions of growth that favour the defect most, with chemical potentials, counted from the elements at 0 K, of −0.52 eV for S and −0.48 eV for B, in equilibrium with solid Bi₂S₃ from the Materials Project, solid SnB₄S₇ from Alexandria and solid Sn₂S₃ from the Materials Project. Under the conditions that favour it least, it costs 0.15 eV more.", "At a charge of +3 at least one starting structure didn't settle, or rearranged the whole cell, and is left out.", "These further numbers aren't settled. A state at a charge of +3 isn't counted, since the whole cell rearranged. A state at a charge of 0 isn't counted, since a carrier might trap itself more deeply. If they are counted, then by r²SCAN+rVV10's own states, at +3, +1, 0 and −1, (+3/+1) lies 0.14 eV above the valence-band top, and the metastable (0/−1) lies 0.30 eV above the valence-band top. A carrier in a wide orbital is counted from its band edge there, and moves with it from r²SCAN to HSE06. The energy of a hole in a wide orbital depends on the cell. At its one k-point, the perfect crystal's highest filled level lies 0.12 eV below the valence-band top. At a charge of 0 the search for a trapped hole found one that is bound by 0.54 eV, but only 22% of it lies on its leading atom. The distortion that traps the hole costs 0.36 eV, so that its light would peak at 1.15 eV."], "on_the_method": {"known_error": "This sort of defect wasn't checked systematically, but donors' levels deeper than 0.1 eV were 0.4 eV from measured ones on average, and anion vacancies' 0.6 eV; formation energies were 0.5 eV off for Schottky and Frenkel pairs, nearly all in halides, and a like calculation of neutral oxygen vacancies was 0.8 eV off."}}, "run_times": {"this_property": ["Our DFT code, r²SCAN single point, 2 runs (14 atoms): 10 s (30 k-points) and 26 s (120 k-points) on 4 vCPUs (AMD EPYC).", "Our DFT code, r²SCAN single point with band energies (14 atoms, 30 k-points, bands at 100 k-points): 16 s on 16 vCPUs (AMD EPYC).", "Our DFT code, r²SCAN single point with band energies, 2 runs (14 atoms, 30 k-points): 22 s (bands at 35 k-points) and 26 s (bands at 40 k-points) on 4 vCPUs (AMD EPYC).", "Our DFT code, HSE06 single point with band energies (14 atoms, 30 k-points, bands at 5 k-points): 88 s on 16 vCPUs (AMD EPYC).", "Our DFT code, r²SCAN single point with band energies (14 atoms, 60 k-points, bands at 4 k-points): 20 s on 4 vCPUs (AMD EPYC).", "Our DFT code, r²SCAN DFPT Γ-point phonons, permittivity and Born charges with their ground state (14 atoms, 60 k-points, further k-points of its own for the field's response): 61 s on 16 vCPUs (AMD EPYC).", "Our DFT code, r²SCAN DFPT Γ-point phonons with their ground state (14 atoms, 200 k-points): 87 s on 16 vCPUs (AMD EPYC).", "pydefect, finite-size charge corrections, 24 runs: 2 to 5 s each on 4 vCPUs (AMD EPYC), summing to 58 s.", "Its runs, timed or not, include those on the perfect crystal, and any on an element, but not those behind its hull of competing phases."]}}